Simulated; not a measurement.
{"step": "SiBr4* → SiBr3* + Br*", "face": "Mo(321)", "about": "Part of a network of reactions for the thermal atomic layer deposition of Mo on itself. The slab was cut from the crystal at rev-vdW-DF2's lattice (a = 3.149 Å), and is 8.2 Å thick, with its lowest 45% of atoms held. It has narrow (110) terraces, between close-packed steps. In rev-vdW-DF2's tests of this slab with Cl, CO and an adatom, a finer k-mesh than the energies' moved an energy of adsorption by up to 0.02 eV (0.9%), a wider cell (where the site was the same) by 0.010 eV (0.5%), and more held layers by 0.007 eV (0.4%), where the percentages are of those energies' mean size.", "method": "Plane-wave PAW DFT in our DFT code. rev-vdW-DF2 made the structures and vibrations, from starts that learned potentials proposed, and r²SCAN+rVV10, optB88-vdW and RPBE are single points on those structures. optB88-vdW is close kin to rev-vdW-DF2, so their agreement shows little, and RPBE has no dispersion, so it binds large fragments too weakly. A star marks what is adsorbed. Each fragment is alone in its cell on a clean face, where a film that grows is crowded and rough. Energies are electronic, with no zero-point energy unless they say so. The slab is Mo66, with its lowest 30 atoms held, in a cell of 1.11 nm² by 27.5 Å, with a dipole correction. Its k-mesh is 2×2 shifted for structures and 3×3 for energies, which are extrapolated from a Gaussian smearing of 0.2 eV. Each energy had a search for lower electronic states. rev-vdW-DF2's also tested for a magnet, and the other methods have spin only where it found one. Wavenumbers are with the slab held still, so by the reduced mass the stretch of a bond to one of its atoms is too low, by up to about half where that atom is much the lighter. Reactants and products are each at their lowest found, and apart, from runs that aren't among those timed here. For a metal complex that any cycle doses, a whole silane, H2, O2, O3 and N2O, that is only among the forms in which it lands from the gas. Free molecules and solids were relaxed in rev-vdW-DF2 too, in cells and meshes of their own, and each method has one cutoff for them and the slab. Atoms count as bonded within 1.22 times the sum of their covalent radii plus 0.1 Å, and hollows of different stacking aren't told apart.", "search": "The learned potential PET-MAD began 18 scans and 40 guesses with the bonds half made, and refined the lowest, which it also tried at 24 other places. Another learned potential climbed from 32 copies of the lowest tops. DFT tried 4 of the lowest paths, and a lower one may exist. Moves between sites and conformers are taken to be faster than the step. One calculator jumped between all these structures, which is the likely cause of any warning on its trajectory's energy.", "known_errors": ["Against 15 barriers of small molecules on Ru, Rh, Ir and NiAl, derived from measurements (three are those of functionals that match molecular beams, one of them RPBE), the mean absolute error was 0.41 eV (46% of the mean size) in rev-vdW-DF2, 0.50 (55%) in r²SCAN+rVV10, 0.35 (39%) in optB88-vdW and 0.16 (18%) in RPBE. On average rev-vdW-DF2 put the 7 from the gas 0.56 eV (77%) too low, the 5 splittings on the surface 0.29 eV (31%) too low and the 3 recombinations 0.28 eV (22%) too high. In rev-vdW-DF2, 29 differences between them of over 0.2 eV (0.87 on average) were 58% off, and 86% had the right sign. So rev-vdW-DF2 missed our pass mark (0.2 eV and 25%, with differences under 50% off and 85% right in sign). RPBE met it. Trends between faces are barely tested. No measured case had a halogen, a precursor or a large ligand, or was on Mo or a silicide.", "A random 162 steps were searched again on PET-MAD alone, about three times as hard and from another seed. In rev-vdW-DF2 its top was over 0.1 eV lower (about 14% of a typical barrier) in 24, and that much higher in 11. Only 10 of the lower ones were converged saddles that lead to the products, and those were at most 0.5 eV lower.", "As a test of the program alone, VASP made r²SCAN+rVV10 single points on the same structures for 1099 steps of smaller fragments without spin. Its barriers differed from our DFT code's by a mean 0.004 eV (0.6% of their mean size), and by at most 0.03."], "outcome": "On the lowest proposed path DFT found no saddle, and its start relaxed straight to the products. The top is no stationary point: DFT relaxed it with its reacting coordinates held where PET-MAD's path was highest, and with springs on any other bond within the adsorbate that was about to part. Its distances from the slab were held too, as a first relaxation slid away from that point or was otherwise unsound.", "in_rev-vdW-DF2": {"apart": {"Br*": "Br to 2 Mo", "SiBr3*": "Br to 1 Mo; Br to 2 Mo (×2)"}, "along_the_path": {"top": {"eV_against_the_top_on_the_structures_mesh": 0.0, "parting_Si2–Br4_Å": 2.4, "bonded": "Br to 2 Mo"}, "after": {"eV_against_the_top_on_the_structures_mesh": -2.85, "parting_Si2–Br4_Å": 4.5, "bonded": "Br to 1 Mo (×2); Br to 2 Mo (×2)"}}, "at_the_top": {"bonds_to_the_slab_Å": {"Br4–Mo(s)": [2.73, 2.74]}, "own_bonds_Å": {"Br1–Si2": 2.24, "Si2–Br3": 2.22, "Si2–Br4": 2.4, "Si2–Br5": 2.22}, "bader_charge_e": -0.26, "bader_charges_e": {"Br1": -0.62, "Si2": 2.12, "Br3": -0.61, "Br4": -0.53, "Br5": -0.62}, "work_function_eV": {"clean": 4.45, "with_it": 4.11}, "d_band_centre_of_the_bonded_atoms_when_clean_eV": -0.15, "largest_move_of_a_slab_atom_Å": 0.08, "wavenumbers_cm-1": "15i 6i 6 11 39 45 81 84 96 106 116 159 355 438 457", "structure_Å": "Br1 0.00 0.00 3.16; Si2 -0.70 2.04 3.78; Br3 -0.01 2.62 5.81; Br4 0.23 3.52 2.14; Br5 -2.91 2.19 3.61; Mo(s) -1.52 3.74 0.05; Mo(s) 0.57 1.81 0.02"}}, "notes": ["SiBr4* has no energy, as it relaxed to SiBr* + 3 Br*."], "doubts": ["Some of these results are doubtful; see the notes after them."], "notes_on_the_results": {"doubts": ["On PET-MAD the molecule broke as it landed in 71 of 112 tries, so it probably also has a faster way to split than this one."]}, "run_times": ["a search for a fragment's poses with the learned potential PET-MAD (71 atoms): 542 s on 16 vCPUs (AMD EPYC).", "a search for a step's saddles with the learned potential PET-MAD (71 atoms): 822 s on 16 vCPUs (AMD EPYC).", "rev-vdW-DF2 search for a saddle and its ends in our DFT code, with the learned potential PET-MAD choosing the steps, 3 runs (71 atoms): 1,017 to 9,864 s each on 16 vCPUs (Intel Xeon).", "rev-vdW-DF2 relaxation of a slab in our DFT code (66 atoms): 29 s on 16 vCPUs (AMD EPYC).", "rev-vdW-DF2 single point on a slab in our DFT code, with a search for lower electronic states, 3 runs (66 to 71 atoms): 27 to 486 s each on 16 vCPUs (AMD EPYC, Intel Xeon).", "r²SCAN+rVV10 single point on a slab in our DFT code, with a search for lower electronic states, 2 runs (66 to 71 atoms): 185 to 286 s each on 16 vCPUs (AMD EPYC, Intel Xeon).", "optB88-vdW single point on a slab in our DFT code, with a search for lower electronic states, 2 runs (66 to 71 atoms): 40 to 84 s each on 16 vCPUs (AMD EPYC, Intel Xeon).", "RPBE single point on a slab in our DFT code, with a search for lower electronic states, 2 runs (66 to 71 atoms): 35 to 51 s each on 16 vCPUs (AMD EPYC).", "searches for saddles and their ends with a learned potential, and not DFT (71 atoms): 34 s on one shared H100.", "rev-vdW-DF2 relaxation of a held top in our DFT code, with the learned potential PET-MAD choosing the steps, 2 runs (71 atoms): 220 to 234 s each on 16 vCPUs (Intel Xeon).", "rev-vdW-DF2 force constants of an adsorbate by finite differences in our DFT code (71 atoms): 619 s on 16 vCPUs (Intel Xeon)."]}